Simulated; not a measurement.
{"formula": "Ni3Sn", "space_group": "Pmmn", "property": "relaxed structure and formation energy", "method": {"name": "r²SCAN", "program": "dft", "known_error": "On alloys and other crystals with few anions or none in our tests, it missed measured formation enthalpies by 0.05 eV per atom and volumes by 1.5% on average."}, "notes": ["A learned potential took the relaxation's first steps, and DFT finished it. No distortion of lower symmetry was looked for, except any that an order of spins or orbitals brings, so the crystal may be unstable against one.", "The values with spin–orbit coupling rest on a further run, with no atom moved. All the others leave it out.", "The hull is built from a list of measured and predicted phases of these elements, in the same method. Most of those were relaxed by a learned potential and then loosely by DFT, which in a few left the potential's cell as it was.", "In our tests the cohesive energies of 22 transition metals missed by 0.4 eV per atom on average, and a compound carries its elements' errors in proportion.", "The states at the Fermi level are averaged over about 0.1 eV.", "A label such as Ni1 counts that element's sites, in the structure's order.", "The formation energy is relative to ferromagnetic fcc Ni and grey Sn.", "A real form can lie above another if it is made at high pressure or temperature. DFT can also misrank two forms, as r²SCAN puts rutile above anatase, and hcp Co above bcc.", "r²SCAN puts grey tin, the reference for Sn, about 0.1 eV per atom too far below white tin, the metal (against the real difference in Mehl et al., arXiv:2010.07168). So a metal's formation energy can be about 0.1 eV too high for each Sn atom, as our fit to measured intermetallics also finds, with a wide scatter. That changes its energy above the hull only where elemental Sn is a competing phase."], "structure": {"origin_choice": 2, "cell": {"a": 4.226, "b": 5.278, "c": 4.495}, "sites": [["Ni", "2a", 0.25, 0.25, 0.1957], ["Ni", "4e", 0.25, 0.5022, 0.6688], ["Sn", "2b", 0.25, 0.75, 0.1705]], "relaxed_in": "r²SCAN", "before_relaxation": {"source": "a calculated one from the Materials Project", "space_group": "Pmmn", "origin_choice": 2, "cell": {"a": 4.225, "b": 5.278, "c": 4.497}, "sites": [["Ni", "2a", 0.25, 0.25, 0.1957], ["Ni", "4e", 0.25, 0.5019, 0.669], ["Sn", "2b", 0.25, 0.75, 0.1703]]}}, "values": {"formation_energy_eV_per_atom": -0.12, "energy_above_hull_meV_per_atom": 14, "cohesive_energy_eV_per_atom": 4.43, "band_gap_eV": 0.0, "states_at_fermi_level_per_eV_per_atom": 0.57, "unenhanced_sommerfeld_coefficient_mJ_per_K2_per_mol_of_atoms": 1.34, "density_g_per_cm3": 9.76, "volume_Å3_per_atom": 12.53, "magnetic_order": "none", "formation_energy_with_spin_orbit_eV_per_atom": -0.119, "band_gap_with_spin_orbit_eV": 0.0, "states_at_fermi_level_with_spin_orbit_per_eV_per_atom": 0.57, "dimensions_of_bonding": 3, "is_polar": false, "nearest_neighbours_Å": {"Ni–Ni": 2.51, "Ni–Sn": 2.59}, "neighbours": {"Ni1": "8 Ni (2 at 2.51, 4 at 2.56 and 2 at 2.72 Å) and 4 Sn (2 at 2.64 and 2 at 2.68 Å) [anticuboctahedron]", "Ni2": "8 Ni at 2.51 to 2.72 Å and 4 Sn (1 at 2.59, 2 at 2.60 and 1 at 2.61 Å) [anticuboctahedron]", "Sn": "12 Ni at 2.59 to 2.68 Å [anticuboctahedron]"}, "shortest_distances_of_other_pairs_Å": {"Sn–Sn": 3.71}, "lowest_mixture_of_other_formulas": [{"formula": "Ni3Sn2", "space_group": "Pnma", "share_of_atoms": 0.625, "formation_energy_eV_per_atom": -0.215, "structure_is_from": "the Materials Project"}, {"formula": "Ni", "share_of_atoms": 0.375}], "energy_above_that_mixture_meV_per_atom": 14}, "measured": ["Measured on Ni3Sn (P63/mmc): Sommerfeld coefficient 2.25 mJ/(K² mol of atoms) (from the heat capacity, on a polycrystal).", "Measured on Ni3Sn (P63/mmc): band gap 0 eV (a metal, no gap).", "Measured on Ni3Sn (P63/mmc): band gap 0 eV (metallic, no gap).", "Measured on Ni3Sn (P63/mmc): formation enthalpy -97.3 kJ/mol, or -0.252 eV/atom (298 K).", "Measured on Ni3Sn (LT, P63/mmc): formation enthalpy -99.6 kJ/mol (298 K, nominal composition Ni0.74Sn0.26, tin solution calorimetry).", "Measured on Ni3Sn (P63/mmc): formation enthalpy -93.8 kJ/mol.", "Measured on Ni3Sn (Fm-3m): volume 13.37 Å³/atom (diffraction)."], "notes_on_the_results": {"notes": ["Another structure of this formula, a measured one (COD 9014799) in space group Pm-3m, lies 9 meV per atom below the crystal. That structure has a formation energy of −0.129 eV per atom and 12.6 Å³ per atom, and is listed with 4 atoms in its primitive cell. On its own mesh of k-points, that structure's gap is zero in r²SCAN.", "The relaxed crystal is itself among the listed phases, one from the Materials Project, and the Materials Project or the COD lists a sample in its space group.", "No lower state came from starting with parallel or opposed spins."]}, "run_times": {"relaxation_and_ground_state": ["r²SCAN single point, 11 runs (8 atoms): from 6 s (336 k-points, light settings) to 5.2 min (336 k-points, spin-polarised, light settings) on 4 vCPUs (AMD EPYC), summing to 16 min.", "r²SCAN single point (16 atoms, 168 k-points, spin-polarised, light settings): 24 s on 16 vCPUs (AMD EPYC).", "r²SCAN relaxation (8 atoms, 360 k-points, 7 steps): 27 s on 16 vCPUs (AMD EPYC).", "r²SCAN single point with band energies (8 atoms, 480 k-points, bands at 360 k-points): 20 s on 16 vCPUs (AMD EPYC).", "r²SCAN single point with density of states (8 atoms, 216 k-points, 1,728-point k-mesh for the density of states): 39 s on 4 vCPUs (AMD EPYC).", "r²SCAN+SOC single point with density of states (8 atoms, 216 k-points, 1,728-point k-mesh for the density of states): 1.8 min on 16 vCPUs (AMD EPYC).", "Together these used 1.9 vCPU-hours."]}}